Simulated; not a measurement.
{"material": "amorphous As₃₈Ge₂₉Se₃₃", "family": "selector and phase-change alloys", "design": {"base": "Ge", "second": "As", "second_percent": 38, "third": "Se", "third_percent": 33, "fourth": null, "fourth_percent": 0}, "nominal_atomic_percent": {"As": 38.0, "Ge": 29.0, "Se": 33.0}, "method": "One cell of this glass, which learned potentials quenched from the melt and DFT then relaxed. One cell's values scatter about the glass's. The melts were cooled under a load, which was chosen to bring six trial glasses near their measured densities. So fast a quench leaves more disorder than a real glass has, and the composition may really crystallise or unmix. VASP then calculated the cells in r²SCAN+rVV10 at one k-point, without spin. A cell counts as relaxed if no force is over 0.15 eV/Å. A learned potential proposes how the ions follow a strain or a field, and directions in which it slides are pinned. That can leave one cell's modulus a fifth too high. The moduli are Voigt's averages, an upper bound. Neighbours are counted within 0.4 Å of the sum of their covalent radii but not across four-membered rings, and their means are over the atoms. The mean bond length averages each kind of bond's median. The formation energy is from the elements' crystals and molecules, whose runs had their own cutoff and k-meshes, with no correction. The electrons' responses are plain r²SCAN's. The spectrum is of independent electrons on a finer mesh, with the empty bands raised by HSE06's shift. Tauc's line is fitted where α is 100,000 to 400,000 per cm. The index is at 1550 nm, from that spectrum alone. The index leaves out the defects' absorption, below the Tauc gap or under 0.25 eV in r²SCAN. A nearly gapless cell's index can be a fifth from the others'.", "check_against_measurements": {"summary": "Against measurements on chalcogenide films and glasses, this method's mean error, and its root-mean-square error in a change, were: density 3% low and 4% (32 cases, and 1 with no value); Young's modulus 14% low and 20% (32 cases); index 7% high and 11% (18 cases); dielectric constant κ 4% high and 24% (8 cases, and 2 with no value); Tauc gap 22% low and 29% (27 cases). Over amorphous materials of all sorts, they were 1% high and 2% for 50 bond lengths, and 1% high and 13% for 53 coordination numbers. Between like materials the Tauc gap did no better than predicting no change. There were too few cases to judge dielectric constant κ. No formation energy or thermal conductivity was compared.", "properties": {"density": {"bar": "met", "least_change_taken_as_resolved": "10%"}, "Young's modulus": {"bar": "missed, with an error in a change of 20%, against a bar of 13% and 44% for predicting no change", "least_change_taken_as_resolved": "22%"}, "refractive index": {"bar": "missed, with an error in a change of 11%, against a bar of 3.5% and 22% for predicting no change", "least_change_taken_as_resolved": "13%"}, "mean bond length": {"bar": "missed, with an error in a change of 2.7% among films, against a bar of 2% and 22% for predicting no change", "least_change_taken_as_resolved": "4%"}, "mean coordination number": {"bar": "missed, with an error in a change of 13% (15% among films), against a bar of 10% and 69% for predicting no change", "least_change_taken_as_resolved": "17%"}}, "failed": {"Tauc gap, between like materials": "an error in a change of 29%, against a bar of 9% and 24% for predicting no change"}}, "atoms_in_the_cell": {"As": 38, "Ge": 29, "Se": 33}, "density_g_per_cm3": 4.768, "youngs_modulus_gpa": 30.307, "mean_coordination": 2.98, "mean_bond_length_angstrom": 2.452, "formation_energy_ev_per_atom": -0.034, "bulk_modulus_gpa": 21.975, "shear_modulus_gpa": 11.931, "failures": [], "structure_from_the_learned_potential": {"cubic_cell_side_angstrom": 13.737, "positions_angstrom": {"As": [[3.01, 10.538, 3.986], [5.132, 7.452, 10.531], [0.577, 10.101, 13.164], [12.233, 1.621, 11.307], [0.989, 7.373, 2.869], [9.957, 1.328, 5.482], [6.307, 5.831, 9.08], [12.63, 6.195, 3.525], [13.221, 10.281, 3.83], [3.892, 7.356, 1.211], [11.031, 3.259, 4.365], [1.955, 0.605, 1.967], [5.707, 13.187, 1.95], [0.248, 4.837, 7.167], [3.523, 12.948, 0.697], [10.069, 7.22, 10.081], [11.985, 12.901, 11.544], [7.908, 11.824, 4.77], [0.715, 1.99, 7.906], [7.554, 9.268, 7.594], [2.264, 13.17, 10.854], [4.958, 9.088, 3.726], [7.563, 3.028, 7.969], [9.912, 4.093, 8.092], [8.374, 7.021, 8.181], [1.656, 1.756, 11.436], [10.387, 9.562, 10.898], [1.298, 8.941, 4.784], [3.588, 2.45, 12.78], [10.232, 5.057, 5.897], [10.212, 8.781, 13.293], [8.932, 13.322, 3.163], [7.676, 2.259, 5.641], [11.025, 1.924, 7.684], [13.681, 13.423, 0.917], [10.533, 7.248, 2.728], [6.694, 7.938, 12.403], [5.555, 6.078, 13.506]], "Ge": [[9.037, 1.269, 8.951], [6.54, 0.059, 5.516], [5.629, 9.361, 9.138], [0.787, 13.362, 8.791], [7.388, 4.655, 0.784], [6.322, 12.914, 9.474], [2.198, 5.345, 3.7], [9.103, 11.745, 1.296], [5.089, 2.033, 8.704], [9.5, 5.079, 3.459], [12.76, 9.035, 11.538], [6.292, 11.036, 3.068], [8.472, 6.383, 11.743], [5.593, 8.714, 6.09], [0.478, 5.839, 10.944], [8.886, 1.301, 13.342], [3.632, 4.903, 12.185], [12.633, 1.736, 0.016], [1.925, 13.569, 4.469], [0.509, 12.428, 12.436], [3.475, 5.484, 5.78], [13.113, 12.053, 5.547], [2.424, 10.808, 1.513], [2.619, 2.543, 9.352], [1.987, 2.018, 5.737], [11.434, 9.528, 5.383], [2.492, 8.936, 11.824], [2.151, 2.84, 0.943], [12.366, 6.251, 5.953]], "Se": [[11.203, 10.643, 0.763], [5.934, 1.002, 10.852], [13.171, 0.434, 4.576], [8.326, 12.797, 12.971], [5.68, 6.311, 5.937], [2.803, 4.969, 9.851], [12.753, 4.952, 9.236], [1.305, 11.831, 7.011], [7.601, 9.926, 1.438], [1.925, 6.619, 7.188], [3.886, 9.562, 7.524], [0.003, 3.797, 0.551], [4.082, 3.221, 6.157], [4.26, 9.583, 0.386], [5.524, 11.105, 10.723], [2.152, 6.649, 13.254], [12.122, 8.218, 7.23], [12.38, 12.378, 9.282], [0.668, 8.147, 9.983], [9.474, 8.696, 4.365], [3.644, 4.271, 2.128], [0.715, 3.564, 4.304], [4.946, 13.421, 7.485], [10.939, 11.611, 6.387], [6.886, 2.351, 0.369], [4.897, 0.647, 3.849], [10.538, 1.852, 1.199], [9.795, 2.213, 11.201], [12.128, 7.258, 13.07], [7.162, 5.13, 3.101], [8.586, 12.686, 8.822], [7.266, 4.525, 10.851], [9.493, 5.293, 13.635]]}}, "structure_relaxed_by_dft": {"cubic_cell_side_angstrom": 13.808, "positions_angstrom": {"As": [[3.037, 10.586, 3.967], [5.121, 7.486, 10.603], [0.47, 10.066, 13.353], [12.751, 1.725, 11.473], [1.027, 7.369, 2.818], [9.993, 1.358, 5.571], [6.275, 5.845, 9.143], [12.754, 6.196, 3.502], [13.259, 10.353, 3.764], [3.925, 7.376, 1.188], [11.148, 3.269, 4.449], [2.064, 0.55, 1.97], [5.758, 13.284, 1.988], [0.384, 4.947, 7.21], [3.616, 12.936, 0.716], [10.048, 7.218, 10.149], [12.157, 13.137, 11.636], [7.998, 11.902, 4.811], [0.681, 1.846, 7.832], [7.64, 9.296, 7.658], [2.266, 13.094, 10.918], [5.037, 9.164, 3.743], [7.547, 3.112, 7.901], [9.884, 4.106, 8.133], [8.356, 7.027, 8.253], [1.614, 1.598, 11.448], [10.381, 9.586, 10.866], [1.283, 8.972, 4.72], [3.454, 2.596, 12.73], [10.354, 5.12, 5.96], [10.182, 8.948, 13.291], [9.184, 13.312, 3.236], [7.703, 2.233, 5.646], [10.997, 1.911, 7.777], [0.017, 13.44, 0.995], [10.618, 7.233, 2.709], [6.669, 7.891, 12.514], [5.592, 6.024, 13.684]], "Ge": [[8.965, 1.369, 9.073], [6.539, 0.023, 5.602], [5.721, 9.421, 9.225], [0.795, 13.312, 8.793], [7.457, 4.749, 0.927], [6.264, 13.039, 9.623], [2.274, 5.348, 3.733], [9.108, 11.903, 1.239], [5.014, 2.107, 8.896], [9.623, 5.061, 3.563], [12.802, 9.115, 11.544], [6.385, 11.133, 3.104], [8.462, 6.354, 11.823], [5.662, 8.818, 6.117], [0.224, 5.684, 10.97], [8.919, 1.402, 13.301], [3.797, 5.027, 11.837], [12.793, 1.725, 0.117], [2.074, 13.629, 4.483], [0.529, 12.377, 12.56], [3.5, 5.599, 5.844], [13.198, 12.08, 5.542], [2.475, 10.791, 1.474], [2.472, 2.495, 9.348], [2.064, 2.035, 5.733], [11.529, 9.563, 5.344], [2.398, 8.949, 11.915], [2.218, 2.85, 0.965], [12.532, 6.275, 5.962]], "Se": [[11.2, 10.84, 0.643], [5.786, 0.985, 11.061], [13.337, 0.398, 4.602], [8.295, 12.968, 12.995], [5.715, 6.404, 5.98], [2.34, 4.881, 9.73], [12.622, 5.193, 9.003], [1.243, 11.707, 7.046], [7.646, 10.042, 1.405], [1.964, 6.874, 7.138], [3.992, 9.678, 7.587], [0.023, 3.768, 0.794], [4.068, 3.311, 6.295], [4.337, 9.552, 0.322], [5.611, 11.144, 10.846], [2.235, 6.639, 13.195], [12.241, 8.28, 7.197], [12.409, 12.506, 9.374], [0.658, 8.05, 10.109], [9.57, 8.654, 4.358], [3.743, 4.216, 2.192], [0.758, 3.59, 4.344], [4.873, 13.581, 7.671], [11.013, 11.628, 6.403], [6.979, 2.438, 0.491], [4.969, 0.723, 3.852], [10.621, 1.777, 1.14], [9.83, 2.284, 11.236], [12.051, 7.398, 13.134], [7.303, 5.13, 3.283], [8.513, 12.851, 8.878], [7.298, 4.524, 10.833], [9.53, 5.332, 13.74]]}}, "run_times": ["melt and quench on a learned NEP in LAMMPS, and an anneal on PET-MAD-S 1.6, 6 runs (100 atoms): 1,548 to 1,583 s each on 4 vCPUs (AMD EPYC).", "r²SCAN+rVV10 relaxation in VASP, 6 runs (100 atoms): 282 to 764 s each on 16 vCPUs (AMD EPYC, Intel Xeon).", "r²SCAN response to a field in VASP, 3 runs (100 atoms): 1,704 to 2,268 s each on 16 vCPUs (AMD EPYC).", "r²SCAN+rVV10 force constants in VASP, 3 runs (100 atoms): 320 to 693 s each on 16 vCPUs (AMD EPYC, Intel Xeon).", "r²SCAN+rVV10 elastic constants in VASP, 6 runs (100 atoms): 573 to 959 s each on 16 vCPUs (AMD EPYC, Intel Xeon).", "HSE06 levels in VASP, 4 runs (100 atoms): 119 to 212 s each on 16 vCPUs (AMD EPYC, Intel Xeon).", "r²SCAN optical spectrum in VASP, 4 runs (100 atoms): 332 to 698 s each on 16 vCPUs (AMD EPYC, Intel Xeon).", "r²SCAN response to a field in VASP, with no result: 80 s on 16 vCPUs (AMD EPYC)."]}